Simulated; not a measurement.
{"title": "Electromigration: the electrons' wind on Si as it jumps into a vacancy of Ru2Si", "method": "Plane-wave PAW DFT, at 570 eV with a Fermi–Dirac smearing of 0.1 eV and no spin–orbit coupling, in a cell of 96 sites at the cold lattice. r²SCAN relaxed this named jump's ends, from shaken starts, and its path, by a nudged elastic band of five images that also tried three routes to the side, and searched its start and top for lower electronic states. Other routes through the crystal weren't searched here. On a spline through that band, and with no further relaxation, 13 images gave self-consistent Hamiltonians on 5×5×5 k-points, which the program projected on s, p and d orbitals on 2×2×2. The highest energy is that of a parabola through the top three. The wind is from our own script, and not from that program. It sets each Hamiltonian into the infinite crystal, solves for the scattered waves at the Fermi level (broadened by 0.06 eV) to all orders, fills them as a current would with one relaxation time for all, and sums their work on the atom and its yielding neighbours. Between images it interpolates the Hamiltonians by a cubic, and takes more points of that wherever the force peaks. PBEsol, RPBE and LAK take the same path, scaled to each one's own volume of the crystal, and start from the same spin state. This is a jump in the bulk, whereas atoms in a thin line mostly move along its boundaries and faces. LAK's energies aren't given.", "our tests": "From cells of 64 sites to ones of 108 or 125, r²SCAN's K changed by 1 to 11% for the own atoms of Al, Cu and Mo, by 9 µΩ·cm (over half of a value near zero) for Rh's, and by 40% for Ni in NiAl. From about 100 sites to twice as many, it changed by 7% for that jump and by 4% for one of Al in CuAl2. Twice as many images changed it by 2% or less for Mn in Cu and Nb in Al3Nb, by 3 and 12 µΩ·cm (17% and nearly all, of values near zero) for Ir in IrAl and Rh in RhSi, and by 6 to 48% for Co in Cu, Rh, Ir, W and Co2Si, whose electronic state seems to switch on the way. A band of 11 images changed it by at most 5% in five crooked jumps, and twice the broadening raised Mo's by 11%. On unrelaxed jumps in PBEsol, a rough second route through the program's own linear response gave the force at the top within about 15% in Cu and Al and 35% in Mo. The single relaxation time is untested, and matters most where electrons and holes nearly cancel.", "lab check": "This method missed its lab check. Against 14 firmly measured effective charges times resistivities, nearly all in noble or simple metals, the main method had the wrong sign in 1 (sodium, whose cold cell distorted), and erred by a factor of 1.7 on average, with a wrong sign counted as tenfold. Against 14 less certain ones it had the wrong sign in 4, and the factor was 3.3. In transition metals its sign was wrong in 3 of 4. Most measurements include the direct force, and laboratories differ severalfold. We found none for Ru, Mo, Rh, Ir, W or a compound.", "host": {"formula": "Ru2Si", "structure": "space group Pnma", "space group": "Pnma (62)", "a, b and c in r²SCAN, Å": [5.267, 4.006, 7.392]}, "jump": {"sites": "from the Si site to another", "length, Å": 3.47, "in units of a, b and c": [-0.5, 0.0, -0.3], "its path, in r²SCAN": "With its copies this jump leads only along chains. By itself it then carries matter only that way, so K along the jump needn't be that of the drift."}, "result": {"about": "K is the current's work over the whole jump, divided by the jump's length, the charge e and the current density. It's negative where the atom is pushed along the electrons' flow, towards the anode, and K over the metal's resistivity is the wind's part of this jump's effective charge Z*. The field's direct force isn't in it. An element's measured Z* combines all the jumps that carry it through the crystal, and a solute's also has the flow of vacancies around it.", "the wind's coefficient K, in µΩ·cm, for a current along the jump": {"r²SCAN": 135, "PBEsol": 138, "RPBE": 136, "LAK": 129}, "K with the Fermi level 0.05 eV lower and higher, in r²SCAN": [140, 129], "direction": "As calculated, with the current along the jump, the wind pushes it against the electrons' flow in each method, and their range is 7% of their mean. K's real sign may be the opposite, since this method often had the wrong sign against the few, uncertain measurements in transition metals.", "K for other currents, over the jump's length in their direction, in r²SCAN": {"along a": 88, "along c": 199}, "the size of its mean force at 10 MA/cm², in r²SCAN, eV/µm": 0.14, "the highest energy over the start, with no current, eV": {"r²SCAN": 3.18, "PBEsol": 3.31, "RPBE": 2.94}, "rates": {"about": "The common logarithm of (kT/h) exp(−E/kT), per second, for this jump once the vacancy is there, with the highest energy as E. The prefactor is assumed, so it may be a power of ten or two off. In our tests, larger cells changed such barriers by up to 7%, or by up to about 2.5 powers of ten at 105 °C.", "105 °C": {"r²SCAN": -29.5, "PBEsol": -31.2, "RPBE": -26.3}, "400 °C": {"r²SCAN": -10.7, "PBEsol": -11.6, "RPBE": -8.9}}}, "along the path, in r²SCAN": {"the atom's progress along the jump at each image, Å": [0.1, 0.33, 0.58, 0.84, 1.14, 1.46, 1.8, 2.13, 2.46, 2.78, 3.05, 3.26, 3.44], "energy at each image, eV": [0.0, 0.13, 0.56, 1.25, 2.11, 2.81, 3.16, 3.06, 2.44, 1.52, 0.68, 0.18, 0.0], "K in each stretch between images, µΩ·cm": [183, 197, 150, 76, 39, 44, 69, 158, 242, 239, 206, 152], "its nearest atoms in r²SCAN, Å": {"at the start": ["1 Ru at 2.43", "3 Ru at 2.46", "2 Ru at 2.47", "1 Ru at 2.54", "2 Ru at 2.82", "1 Ru at 2.91"], "at the top": ["1 Ru at 2.19", "1 Ru at 2.22", "1 Ru at 2.23", "1 Ru at 2.34"]}, "the whole defect's resistivity, µΩ·cm per at.%": {"by our script, with Ziman's formula, along the jump": {"at the start": 46.4, "at the middle image": 99.7}, "at the start, as a mean over directions": {"by that formula": 39.0, "by the program's own solver, in r²SCAN": 36.0}}}, "series": ["The electrons' wind on the host atoms in conductors for wiring"], "structures, in r²SCAN": {"crystal": {"primitive vectors, Å": [[0.0, -4.0064, 0.0], [-5.2671, 0.0, 0.0], [0.0, 0.0, -7.3918]], "atoms, Å": ["Si -1.0578 -3.0048 -4.4179", "Si -4.2093 -1.0016 -2.9739", "Si -3.6914 -3.0048 -6.6698", "Si -1.5757 -1.0016 -0.722", "Ru -5.1935 -1.0016 -5.2637", "Ru -0.0736 -3.0048 -2.128", "Ru -2.56 -1.0016 -5.8239", "Ru -2.7072 -3.0048 -1.5679", "Ru -3.512 -3.0048 -4.1815", "Ru -1.7552 -1.0016 -3.2103", "Ru -0.8784 -3.0048 -6.9062", "Ru -4.3887 -1.0016 -0.4856"], "supercell, in primitive vectors": [[-2, 0, -1], [2, 0, -1], [0, -2, 1]]}, "the jump's two sites, Å": [[-1.0578, -3.0048, -4.4179], [-3.6914, -3.0048, -6.6698]], "the atom and its nearest at the start, from its first site": ["Si -0.092 0.001 -0.05", "Ru -2.516 0 0.155", "Ru -0.716 -2.011 1.214", "Ru -0.716 2.013 1.215", "Ru 0.196 0 -2.497", "Ru 1.113 2.005 -0.843", "Ru 1.112 -2.005 -0.843", "Ru 0.97 0 2.257", "Ru -1.541 1.984 -1.426", "Ru -1.541 -1.983 -1.428", "Ru 2.805 -0.001 0.225", "Ru -1.673 0 2.803", "Si 2.115 2.007 1.435", "Si 2.115 -2.007 1.435", "Si 2.631 0 -2.254", "Si -3.158 2.003 1.454", "Si -3.159 -2.003 1.454", "Si -0.008 -4.013 -0.001", "Si -0.008 4.014 0", "Si -0.55 1.975 -3.677", "Si -0.55 -1.975 -3.677"], "the atom and its nearest at the top, from its first site": ["Si -1.42 0.245 -1.257", "Ru -2.701 -0.158 0.469", "Ru 0.302 0.011 -2.635", "Ru -1.4 2.451 -1.562", "Ru -1.479 -2.086 -1.397", "Ru -0.709 1.874 1.035", "Ru 1.119 1.979 -0.874", "Ru -4.083 1.981 -0.854", "Si -0.428 2.011 -3.823", "Ru -3.29 1.908 -3.378", "Ru -1.691 0.03 -4.553", "Ru -0.671 -1.903 1.161", "Ru 1.097 -1.969 -0.847", "Si -0.565 -2 -3.709", "Ru -3.271 -1.925 -3.38", "Ru -4.125 -2.042 -0.841", "Si -3.159 2.031 1.479", "Ru -5.022 -0.001 -2.505", "Si -5.239 -0.006 -0.019", "Si -3.19 -2.159 1.555", "Ru -1.681 0.019 2.884"]}, "run_times": ["r²SCAN relaxation of the perfect crystal (12 atoms): 53 s on 8 vCPUs (AMD EPYC).", "r²SCAN relaxations and nudged elastic band in the DFT code, in which at least one calculation stopped for want of memory (95 atoms): 4,876 s on 16 vCPUs (Intel Xeon 6975P-C).", "r²SCAN relaxations and nudged elastic band in the DFT code (95 atoms): 196 s on one H100.", "r²SCAN single points along a jump, with their models in local orbitals, in the DFT code (95 atoms): 8,548 s on 32 vCPUs (AMD EPYC 9755).", "PBEsol stresses of the perfect crystal, for its volume, in the DFT code (12 atoms): 91 s on 8 vCPUs (AMD EPYC).", "PBEsol single points along a jump, with their models in local orbitals, in the DFT code (95 atoms): 2,395 s on 32 vCPUs (AMD EPYC).", "RPBE stresses of the perfect crystal, for its volume, in the DFT code (12 atoms): 91 s on 8 vCPUs (AMD EPYC).", "RPBE single points along a jump, with their models in local orbitals, in the DFT code (95 atoms): 2,538 s on 32 vCPUs (AMD EPYC).", "LAK stresses of the perfect crystal, for its volume, in the DFT code (12 atoms): 105 s on 8 vCPUs (AMD EPYC).", "LAK single points along a jump, with their models in local orbitals, in the DFT code (95 atoms): 3,119 s on 32 vCPUs (AMD EPYC).", "r²SCAN residual resistivity in the DFT code (95 atoms): 265 s on 16 vCPUs (AMD EPYC 9R45)."]}